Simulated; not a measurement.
{"formula": "Tl2PaU2S6", "space_group": "C2/m", "property": "effective masses", "method": {"name": "r²SCAN+rVV10 without spin–orbit coupling or phonons, as the bare bands' conductivity masses, averaged over each edge's carriers at 300 K", "program": "The DFT code and BoltzTraP2 26.3.1", "known_error": "We have no test on magnets or on bands as narrow as its holes', whose masses depend strongly on the functional, and whose real carriers often hop as small polarons."}, "notes": ["A carrier's mass is the harmonic mean over directions.", "The distance to the next band is the least at one k-point, among the states within 0.1 eV of the edge.", "The moments are held in their order, which a real crystal may have lost at 300 K. Another order, even of nearly the same energy, can halve or double a heavy mass.", "Values are capped at 50 mₑ. A heavier mass is only rough, and the interpolation's noise can make it far too light.", "In reality an actinide's 5f bands are much changed by spin–orbit coupling and by correlation, which are left out, so the figures for any edge that is made of them are only a rough guide.", "The remaining notes are on the crystal's structure and ground state.", "Few compounds of Pa have been made, so a missing competing phase is likelier than usual.", "A partly filled 5f shell has several states in r²SCAN, and a calculation can end in one that is up to 0.1 eV per atom above the lowest, with another gap and another ranking of the magnetic orders.", "The ground state's moments on protactinium and uranium are the spins alone, without the orbital moments that spin–orbit coupling brings. The real moments on protactinium and uranium, and their order, may be quite different, or they may vanish.", "r²SCAN puts the filled 5f levels of protactinium and uranium too high and the empty ones too low, so the real gap may be much wider than r²SCAN's.", "The ground state's two gaps alone don't show whether spin–orbit coupling has inverted the bands.", "With spin–orbit coupling a gap in r²SCAN+rVV10 is usually too narrow, unless the bands are inverted, so it needn't be nearer the real one than the gap without.", "r²SCAN+rVV10 can choose the wrong magnetic order, or give one to a crystal that really has none."], "caution": "Some of these results are doubtful; see the notes after them.", "structure": {"cell": {"a": 7.015, "b": 12.123, "c": 7.853, "beta": 107.41}, "sites": [["Tl", "4g", 0, 0.1684, 0], ["Pa", "2c", 0, 0, 0.5], ["U", "4h", 0, 0.3343, 0.5], ["S", "4i", 0.2565, 0, 0.2966], ["S", "8j", 0.2299, 0.1644, 0.7006]], "relaxed_in": "r²SCAN+rVV10", "starting_structure": "a calculated one from the Alexandria database"}, "values": {"electron_mass_mₑ": 2.3, "electron_masses_by_direction_mₑ": {"along a": 1.5, "along b": 1.6, "normal to the ab plane": "over 50"}, "electron_density_of_states_mass_mₑ": 4.7, "effective_density_of_conduction_states_at_300_K_per_cm3": 2.5e+20, "distance_to_the_next_conduction_band_of_its_spin_eV": 0.0, "hole_mass_mₑ": 13, "hole_masses_by_direction_mₑ": {"along a": 8.0, "along b": 9.7, "normal to the ab plane": "over 50"}, "hole_density_of_states_mass_mₑ": 9.9, "effective_density_of_valence_states_at_300_K_per_cm3": 7.8e+20, "distance_to_the_next_valence_band_of_its_spin_eV": 0.02}, "ground_state": {"method": "r²SCAN+rVV10", "program": "dft", "energy_above_hull_meV_per_atom": 73, "magnetic_order": "antiferromagnetic", "kind_of_order_is_decided_in_this_method": false}, "notes_on_the_results": {"notes": ["Electrons: 1.50 mₑ along a, 1.59 along b and 310 normal to the ab plane, with a harmonic mean of 2.31. Their density-of-states mass, with all bands and valleys, is 4.67 mₑ. At the edge's own wavevector, the next band of its spin lies 0.15 eV higher. Among the states within 0.1 eV of the edge, that vertical distance falls to zero.", "Holes: 8.03 mₑ along a, 9.67 along b and 7500 normal to the ab plane, with a harmonic mean of 13.1. Their density-of-states mass, with all bands and valleys, is 9.90 mₑ. At the edge's own wavevector, the next band of its spin lies 0.18 eV lower. Among the states within 0.1 eV of the edge, that vertical distance falls to about 0.02 eV.", "HSE06 puts a band edge in another valley, so the masses may differ from these.", "The gap of these bands, 0.38 eV, is well under HSE06's, 1.10, so their edges may be other states than the real ones, or have other shapes.", "The magnetic cell is twice as large as the crystal's primitive cell. That folds the bands, so the next band can be the same one, brought from another wavevector.", "The remaining notes are on the crystal's structure and ground state.", "The magnetic order is undecided, since the lowest states are too close to rank with confidence."]}, "run_times": {"this_property": ["r²SCAN+rVV10 single point with band energies, 7 runs (22 atoms, 81 k-points, spin-polarised): from 4.0 min (bands at 26 k-points) to 14 min (bands at 320 k-points) on 16 vCPUs (Intel Xeon), summing to 60 min.", "BoltzTraP2, band interpolation and Boltzmann transport (22 atoms, 20 bands, 513 irreducible k-points): 40 s on 4 vCPUs (AMD EPYC).", "Together these used 16 vCPU-hours."]}}